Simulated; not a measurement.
{"formula": "Cs5PdO2Se", "space_group": "P4/mmm", "property": "relaxed structure and formation energy", "method": {"name": "r²SCAN+rVV10", "program": "dft"}, "notes": ["A learned potential took the relaxation's first steps, and DFT finished it. No distortion of lower symmetry was looked for, except any that an order of spins or orbitals brings, so the crystal may be unstable against one.", "The hull is built from a list of measured and predicted phases of these elements, in the same method. Most of those were relaxed by a learned potential and then loosely by DFT, which in a few left the potential's cell as it was.", "In our tests the cohesive energies of 22 transition metals missed by 0.4 eV per atom on average, and a compound carries its elements' errors in proportion.", "The states at the Fermi level are averaged over about 0.1 eV.", "A label such as Cs1 counts that element's sites, in the structure's order.", "Our list of phases has no other structure of this formula, so none was compared.", "r²SCAN+rVV10 can give a metal moments that are too large, or that the real one lacks, and can choose the wrong order."], "caution": "Some of these results are doubtful; see the notes after them.", "values": {"formation_energy_eV_per_atom": -1.139, "energy_above_hull_meV_per_atom": 26, "cohesive_energy_eV_per_atom": 3.0, "band_gap_eV": 0.0, "states_at_fermi_level_per_eV_per_atom": 0.41, "unenhanced_sommerfeld_coefficient_mJ_per_K2_per_mol_of_atoms": 0.96, "density_g_per_cm3": 4.53, "volume_Å3_per_atom": 35.91, "magnetic_order": "ferromagnetic", "kind_of_order_is_decided_in_this_method": false, "net_moment_μB_per_formula_unit": 1.0, "dimensions_of_bonding": 3, "is_polar": false, "nearest_neighbours_Å": {"Pd–O": 1.93, "Cs–O": 2.91, "Cs–Se": 3.85}, "neighbours": {"Cs1": "2 O at 2.91 Å (180° apart), 8 Cs at 3.85 Å and 4 Se at 4.09 Å [CsO₂Se₄ octahedron, uneven bonds]", "Cs2": "2 O at 2.91 Å (166° apart), 2 Pd at 3.69 Å, 2 Cs at 3.85 Å and 2 Se at 3.85 Å", "Pd": "2 O at 1.93 Å (180° apart)", "O": "1 Pd at 1.93 Å and 5 Cs at 2.91 Å [OPdCs₅ octahedron, angles 83 to 97°]", "Se": "12 Cs (8 at 3.85 and 4 at 4.09 Å) [SeCs₁₂ cuboctahedron]"}, "lowest_mixture_of_other_formulas": [{"formula": "Cs6OSe2", "space_group": "P2_1/c", "share_of_atoms": 0.5, "formation_energy_eV_per_atom": -1.299, "structure_is_from": "Alexandria"}, {"formula": "Cs2O", "space_group": "R-3m", "share_of_atoms": 0.233, "formation_energy_eV_per_atom": -1.195, "structure_is_from": "the Materials Project"}, {"formula": "Cs3Pd2O4", "space_group": "Cmcm", "share_of_atoms": 0.2, "formation_energy_eV_per_atom": -1.183, "structure_is_by_analogy": true}, {"formula": "Pd", "share_of_atoms": 0.067}], "energy_above_that_mixture_meV_per_atom": 26}, "structure": {"cell": {"a": 5.78, "c": 9.677}, "sites": [["Cs", "1a", 0, 0, 0], ["Cs", "4i", 0, 0.5, 0.2624], ["Pd", "1b", 0, 0, 0.5], ["O", "2g", 0, 0, 0.3004], ["Se", "1c", 0.5, 0.5, 0]], "relaxed_in": "r²SCAN+rVV10", "before_relaxation": {"source": "a calculated one from the Alexandria database", "space_group": "P4/mmm", "cell": {"a": 5.942, "c": 9.821}, "sites": [["Cs", "1a", 0, 0, 0], ["Cs", "4i", 0, 0.5, 0.2637], ["Pd", "1b", 0, 0, 0.5], ["O", "2g", 0, 0, 0.3001], ["Se", "1c", 0.5, 0.5, 0]]}}, "notes_on_the_results": {"notes": ["The formation energy is relative to bcc Cs, fcc Pd (ferromagnetic in r²SCAN+rVV10, unlike the real metal; the moments lower that metal by about 10 meV per Pd atom), O₂ molecules and trigonal Se.", "The relaxed crystal is itself among the listed phases, one from Alexandria.", "The magnetic order is undecided, since the lowest states are too close to rank with confidence."], "on_the_method": {"known_error": "On compounds with a large volume per atom in our tests, it missed measured formation enthalpies by 0.06 eV per atom and volumes by 1.7% on average. Its competing phases and elements may have used any of our builds. Put on one zero, their energies agreed within 0.13 meV per atom in nine of ten, but about one magnetic run in fifty ended in another state."}}, "run_times": {"relaxation_and_ground_state": ["The learned potential PET-MAD, first guess at the structure, which DFT may not use (9 atoms): 24 s on 4 vCPUs (AMD EPYC).", "r²SCAN+rVV10 single point, 7 runs (9 atoms): from 10 s (36 k-points, spin-polarised) to 22 s (150 k-points, spin-polarised, light settings) on 4 vCPUs (Intel Xeon), summing to 1.9 min.", "r²SCAN+rVV10 single point, 7 runs (spin-polarised, light settings): from 10 s (18 atoms, 75 k-points) to 40 s (36 atoms, 32 k-points) on 16 vCPUs (Intel Xeon), summing to 2.0 min.", "r²SCAN+rVV10 relaxation, 4 runs (spin-polarised): from 12 s (9 atoms, 288 k-points, 2 steps) to 55 s (36 atoms, 72 k-points, 2 steps) on 16 vCPUs (Intel Xeon), summing to 97 s.", "r²SCAN+rVV10 single point with band energies, 2 runs (9 atoms, 288 k-points, spin-polarised): 15 s (bands at 13 k-points) and 23 s (bands at 88 k-points) on 16 vCPUs (Intel Xeon).", "Together these used 77 vCPU-minutes."]}}